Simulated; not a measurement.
{"formula": "UNp2O6", "space_group": "Immm", "property": "refractive index and optical absorption", "method": {"name": "r²SCAN by independent particles, moved to HSE06's gap, without excitons, local fields, phonons or spin–orbit coupling", "program": "dft", "known_error": "We have no test on magnets, and in our tests on 54 other crystals with direct gaps over 1.2 eV, it missed the refractive index measured below the gap by 3% on average."}, "notes": ["Spin–orbit coupling, which is left out, splits a partly filled f shell, and may change the gap and this spectrum markedly.", "The onsets share the error of HSE06's gap. In our tests on four magnetic dioxides of actinides, HSE06 missed the measured gap by 0.3 eV on average.", "The remaining notes are on the crystal's structure and ground state.", "One compound that might be among its lowest competing phases, U₄Np₃O₁₄ (structure by analogy, space group C2/m, with 21 atoms in its primitive cell), went uncalculated, so the energy above the hull may be too low.", "A partly filled 5f shell has several states in r²SCAN, and a calculation can end in one that is up to 0.1 eV per atom above the lowest, with another gap and another ranking of the magnetic orders.", "The ground state's moments on uranium and neptunium are the spins alone, without the orbital moments that spin–orbit coupling brings. The real moments on uranium and neptunium, and their order, may be quite different, or they may vanish.", "r²SCAN puts the filled 5f levels of uranium and neptunium too high and the empty ones too low, so the real gap may be much wider than r²SCAN's, as it was by 1.5 to 2 eV in our tests of three dioxides.", "r²SCAN can choose the wrong magnetic order, or give one to a crystal that really has none."], "caution": "Some of these results are doubtful; see the notes after them.", "structure": {"cell": {"a": 3.896, "b": 5.442, "c": 11.368}, "sites": [["U", "2a", 0, 0, 0], ["Np", "4i", 0, 0, 0.3339], ["O", "4h", 0, 0.2489, 0.5], ["O", "8l", 0, 0.2488, 0.1651]], "relaxed_in": "r²SCAN", "starting_structure": "a calculated one from the Alexandria database"}, "values": {"refractive_index_at_long_wavelengths": 2.57, "electronic_permittivity": 6.67, "refractive_index_at_589_nm": 3.66, "refractive_index_at_589_nm_by_polarisation": {"along a": 2.86, "along b": 3.72, "along c": 4.36}, "birefringence_at_long_wavelengths": 0.586, "birefringence_at_589_nm": 1.811, "abbe_number": null, "onset_of_direct_absorption_at_1_per_μm_eV": 2.0, "onset_above_band_gap_eV": 0.05, "onset_of_direct_absorption_at_10_per_μm_eV": 2.02, "direct_absorption_at_589_nm_per_μm": 40, "efficiency_of_an_ideal_solar_cell_0.5_μm_thick_by_direct_absorption_percent": 22.1}, "ground_state": {"method": "r²SCAN", "program": "dft", "energy_above_hull_meV_per_atom": 4, "magnetic_order": "antiferromagnetic", "kind_of_order_is_decided_in_this_method": false}, "notes_on_the_results": {"notes": ["Every transition is moved up by 1.60 eV, which makes the least direct gap 2.00 eV, as in HSE06. The band gap in HSE06 is 1.96 eV, and without phonons nothing is absorbed between the two.", "The transition across r²SCAN's least direct gap is forbidden or nearly so: its Kane energy 2|p|²/m is under 0.01 eV. No transition at that point up to 3.0 eV higher has a mean Kane energy of 1 eV. But absorption is strong just above that gap, so the transition across the least direct gap doesn't describe the edge.", "The polarisations' onsets lie close together: their spread, from where one reaches 1 per μm to where all do, is 0.04 eV.", "Up to 9 eV, the mean ε₂, smoothed by 0.1 eV, has peaks of 10 at 2.1 eV and 3.1 at 3.0 eV.", "Light of 589 nm lies above the direct gap, so the index there is the real part of a complex one, which we haven't tested and which can change fast with the wavelength. The mean index doesn't rise from 656 nm to 486, where it is 3.32 and 1.37, so it has no Abbe number.", "The mean indices, the absorption, its onsets and the efficiency are from n and k averaged over the three principal polarisations, whose permittivities are the eigenvalues of the complex tensor. The electronic permittivity is the mean of those eigenvalues in the static limit, and so needn't be the mean index squared. At 589 nm the three polarisations have indices of 2.40, 4.23 and 4.36, and coefficients 4πk/λ of 2.4, 69 and 49 per μm. The principal polarisations aren't all linear here, so their indices differ from those of linear ones, which give the birefringence. The calculated state has less symmetry than the space group, so the principal polarisations aren't those that the space group singles out, and this spectrum is that of one domain. Where the polarisations differ much, a real film or powder can be far from their mean, depending on its grains' size and orientation.", "Sunlight (AM1.5G) offers 15.5 mA/cm² above the band gap of 1.96 eV, of which a film 500 nm thick on a mirror, with no reflection at its front, absorbs 14.5. With only the radiative loss of a perfect absorber with that gap, a film's efficiency would be 22.1%. That is as uncertain as the absorption near the edge.", "The shift exceeds the gap that it corrects, so the strength of the absorption near the edge is uncertain. Where that absorption is strong, the index is uncertain too, even at long wavelengths. In a magnet one shift for all transitions is crude, and those within an ion's own shell, which colour many such crystals, are missing. Its magnetic order, with its orbitals, has less symmetry than the given structure, and so adds to any difference between polarisations. Domains, or warmth, would average that part out. With uranium and Np, spin–orbit coupling could lower the edge by anything from almost nothing to about 1.2 eV, and no value from this spectrum is corrected for that. If p, d or f levels of uranium and Np form a band edge, spin–orbit coupling mixes them, which can brighten a weak or forbidden transition, though not one that parity forbids. r²SCAN misplaces the f levels of uranium and Np, so the transitions from or to them are unreliable.", "The order of its spins splits polarisations that the given structure makes alike, so the spread of the onsets is unsure, and the birefringence may owe something to that order.", "The remaining notes are on the crystal's structure and ground state.", "In its magnetic order, a distortion strains the crystal by up to 0.9% and shifts atoms by up to 0.02 Å, which is averaged out in the structure that is given."]}, "run_times": {"this_property": ["HSE06 single point with band energies, 2 runs (18 atoms, 30 k-points, bands at 5 k-points, spin-polarised): 19 to 37 min each on 16 vCPUs (Intel Xeon).", "PBEsol+U single point, 2 runs (18 atoms, 18 k-points, spin-polarised): 14 to 77 s each on 4 vCPUs (AMD EPYC).", "PBEsol+U search for the lowest filling of the orbitals (18 atoms, 18 k-points, spin-polarised, light settings): 3.9 min on 4 vCPUs (AMD EPYC).", "r²SCAN single point with independent-particle optics, 2 runs (18 atoms, 180 k-points, spin-polarised): 5.7 min (1 k-point for the optics, 93 empty bands) and 25 min (125 empty bands, k·p interpolation between the k-points) on 16 vCPUs (Intel Xeon).", "Together these used 24 vCPU-hours."]}}